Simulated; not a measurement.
{"formula": "Cs2NiICl6", "space_group": "I4/mmm", "property": "relaxed structure and formation energy", "method": {"name": "r²SCAN+U+rVV10 (U = 2.4 eV on Ni)", "program": "dft", "known_error": "On oxides and halides with a U in our tests, it missed measured formation enthalpies by 0.03 eV per atom and volumes by 2% on average. Its competing phases and elements may have used any of our builds. Put on one zero, their energies agreed within 0.13 meV per atom in nine of ten, but about one magnetic run in fifty ended in another state."}, "notes": ["A learned potential took the relaxation's first steps, and DFT finished it. No distortion of lower symmetry was looked for, except any that an order of spins or orbitals brings, so the crystal may be unstable against one.", "The values with spin–orbit coupling rest on a further run, with no atom moved and the spins started along c. All the others leave it out.", "The hull is built from a list of measured and predicted phases of these elements, in the same method. Most of those were relaxed by a learned potential and then loosely by DFT, which in a few left the potential's cell as it was.", "The energies of the metals with a U, and of O₂, F₂ and Cl₂, each have a shift that is fitted to measured formation enthalpies.", "A label such as Cl1 counts that element's sites, in the structure's order.", "The formation energy is relative to bcc Cs, Ni's fitted energy, solid I₂ and Cl₂'s fitted energy.", "Our list of phases has no other structure of this formula, so none was compared.", "Its two gaps alone don't show whether spin–orbit coupling has inverted the bands.", "r²SCAN+U+rVV10 can choose the wrong magnetic order, or give one to a crystal that really has none."], "caution": "Some of these results are doubtful; see the notes after them.", "values": {"formation_energy_eV_per_atom": -1.249, "energy_above_hull_meV_per_atom": 131, "band_gap_eV": 0.0, "states_at_fermi_level_per_eV_per_atom": 0.09, "unenhanced_sommerfeld_coefficient_mJ_per_K2_per_mol_of_atoms": 0.2, "density_g_per_cm3": 3.58, "volume_Å3_per_atom": 30.81, "magnetic_order": "antiferromagnetic", "kind_of_order_is_decided_in_this_method": true, "net_moment_μB_per_formula_unit": 0.0, "formation_energy_with_spin_orbit_eV_per_atom": -1.256, "band_gap_with_spin_orbit_eV": 0.09, "dimensions_of_bonding": 3, "is_polar": false, "nearest_neighbours_Å": {"Ni–Cl": 2.26, "I–Cl": 2.51, "Cs–Cl": 3.78}, "neighbours": {"Cs": "12 Cl (8 at 3.78 and 4 at 3.87 Å) [distorted CsCl₁₂ cuboctahedron]", "Ni": "6 Cl (4 at 2.26 and 2 at 2.62 Å) [NiCl₆ octahedron, uneven bonds]", "I": "2 Cl at 2.51 Å (180° apart)", "Cl1": "1 I at 2.51 Å, 1 Ni at 2.62 Å (I–Cl–Ni 180°) and 4 Cs at 3.87 Å", "Cl2": "1 Ni at 2.26 Å and 4 Cs at 3.78 Å"}, "lowest_mixture_of_other_formulas": [{"formula": "CsNiCl3", "space_group": "P6_3/mmc", "share_of_atoms": 0.5, "formation_energy_eV_per_atom": -1.611, "structure_is_from": "the Materials Project"}, {"formula": "CsICl4", "space_group": "C2/c", "share_of_atoms": 0.3, "formation_energy_eV_per_atom": -1.027, "structure_is_from": "Alexandria"}, {"formula": "CsICl2", "space_group": "R-3m", "share_of_atoms": 0.2, "formation_energy_eV_per_atom": -1.329, "structure_is_from": "the Materials Project"}], "energy_above_that_mixture_meV_per_atom": 131}, "structure": {"cell": {"a": 7.746, "c": 10.269}, "sites": [["Cs", "4d", 0, 0.5, 0.25], ["Ni", "2a", 0, 0, 0], ["I", "2b", 0, 0, 0.5], ["Cl", "4e", 0, 0, 0.2553], ["Cl", "8h", 0.2066, 0.2066, 0]], "relaxed_in": "r²SCAN+U+rVV10 (U = 2.4 eV on Ni)", "before_relaxation": {"source": "a calculated one from the Alexandria database", "space_group": "I4/mmm", "cell": {"a": 7.909, "c": 10.184}, "sites": [["Cs", "4d", 0, 0.5, 0.25], ["Ni", "2a", 0, 0, 0], ["I", "2b", 0, 0, 0.5], ["Cl", "4e", 0, 0, 0.2444], ["Cl", "8h", 0.2004, 0.2004, 0]]}}, "notes_on_the_results": {"notes": ["The states at the Fermi level are averaged over about 0.1 eV. Its bands overlap so little that this average may be what gives it most of them, so they and the Sommerfeld coefficient are only rough.", "Occupations of the d shells' natural orbitals, out of 1 for each spin, with U = 2.4 eV on Ni: Ni, majority 1.00 × 3, 0.99, 0.89 and minority 1.00 × 3, 0.36, 0.11.", "The electrons with a U may settle in several states, and this is the lowest that a search found in this cell.", "It has no gap, as the valence and conduction bands overlap, by at least 0.19 eV.", "The crystal comes out as a metal with its U, which suits insulators: a U favours moments, and an order of charges or orbitals that would open a gap can be missed."]}, "run_times": {"relaxation_and_ground_state": ["The learned potential PET-OMat, first guess at the structure, which DFT may not use (10 atoms): 8 s on 4 vCPUs (Intel Xeon).", "r²SCAN+U+rVV10 single point, 7 runs: from 12 s (10 atoms, 75 k-points, light settings) to 23 s (10 atoms, 4×4×4 k-mesh, spin-polarised, light settings) on 4 vCPUs (Intel Xeon), summing to 2.1 min.", "r²SCAN+U+rVV10 single point, 5 runs (spin-polarised): from 12 s (20 atoms, 32 k-points, light settings) to 26 s (20 atoms, 150 k-points) on 16 vCPUs (Intel Xeon), summing to 80 s.", "r²SCAN+U+rVV10 search for the lowest filling of the orbitals, 2 runs (spin-polarised, light settings): 53 s (20 atoms, 4 k-points) and 71 s (10 atoms, 2×2×2 k-mesh) on 4 vCPUs (Intel Xeon).", "r²SCAN+U+rVV10 relaxation, 2 runs (10 atoms, spin-polarised): 17 s (75 k-points, 8 steps) and 36 s (5×5×5 k-mesh, 2 steps) on 16 vCPUs (Intel Xeon).", "r²SCAN+U+rVV10 single point with band energies, 3 runs (20 atoms, 150 k-points, spin-polarised): from 31 s (bands at 12 k-points) to 2.1 min (bands at 61 k-points) on 16 vCPUs (Intel Xeon), summing to 3.1 min.", "r²SCAN+U+rVV10 single point with density of states (20 atoms, 32 k-points, 256-point k-mesh for the density of states, spin-polarised): 32 s on 16 vCPUs (Intel Xeon).", "r²SCAN+U+rVV10+SOC single point with density of states (20 atoms, 32 k-points, 256-point k-mesh for the density of states): 4.0 min on 16 vCPUs (AMD EPYC).", "r²SCAN+U+rVV10+SOC single point with band energies, 2 runs (20 atoms, 32 k-points): 23 s (bands at 9 k-points) and 40 s (with a search for the band edges over many further k-points) on 16 vCPUs.", "Together these used 3.2 vCPU-hours."]}}